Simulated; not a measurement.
{"formula": "BaSn2O3", "space_group": "Imma", "property": "Seebeck coefficient against doping and temperature", "of": {"carriers": "holes"}, "method": {"name": "Boltzmann equation at a constant relaxation time, on r²SCAN's bands with spin–orbit coupling", "program": "The DFT code and BoltzTraP2 26.3.1", "known_error": "In our tests on 18 doped crystals with gaps under 1 eV in r²SCAN, it missed 76 measured coefficients by 24 μV/K in the median, and nine in ten by under 100."}, "notes": ["BoltzTraP2 interpolated the bands from 292 k-points that symmetry leaves distinct, and misses further points near the edges by about 1 meV.", "Each mass is that of one parabolic band with as many holes and the same conductivity or Seebeck coefficient. Those are of the holes alone, and count the undoped crystal's own among them.", "The values without an axis are for grains of all orientations side by side.", "While one sign of carrier conducts, the coefficient depends on how the relaxation time changes with energy, and not on its length. The second set of values has scattering in proportion to the density of states, which in doped crystals missed measurements by more, nearly always falling short, and sometimes had the wrong sign.", "The highest power factor is sought among the dopings of 10¹⁷ to 10²¹ per cm³ that give the coefficient the carriers' own sign, and leave the Fermi level within 0.5 eV of the gap.", "Doping only moves the Fermi level in the static crystal's bands, which is crude at 10²¹ per cm³. Phonon drag and polarons are left out, and whether the crystal can be so doped or so heated isn't calculated."], "caution": "Some of these results are doubtful; see the notes after them.", "structure": {"cell": {"a": 6.203, "b": 8.119, "c": 10.253}, "sites": [["Ba", "4e", 0, 0.25, 0.0459], ["Sn", "8h", 0, 0.0013, 0.6543], ["O", "4e", 0, 0.25, 0.3143], ["O", "8f", 0.2789, 0, 0]], "relaxed_in": "r²SCAN", "starting_structure": "a calculated one from the Open Quantum Materials Database"}, "values": {"net_doping_per_cm3": [1e+18, 1e+19, 1e+20, 1e+21], "seebeck_coefficient_microvolt_per_K": {"300 K": [479, 285, 125, 26], "600 K": [582, 386, 199, 53], "900 K": [485, 435, 244, 76]}, "seebeck_coefficient_with_scattering_by_density_of_states_microvolt_per_K": {"300 K": [405, 214, 68, 19], "600 K": [515, 320, 146, 37], "900 K": [396, 381, 198, 54]}, "seebeck_coefficient_by_axis_microvolt_per_K": {"a": {"300 K": [473, 280, 120, 25], "600 K": [577, 380, 195, 50], "900 K": [370, 429, 240, 72]}, "b": {"300 K": [487, 294, 133, 26], "600 K": [590, 393, 205, 52], "900 K": [627, 442, 248, 76]}, "c": {"300 K": [458, 264, 98, 38], "600 K": [555, 359, 176, 72], "900 K": [194, 416, 235, 99]}}, "conductivity_over_relaxation_time_1e18_per_ohm_m_s": {"300 K": [0.06, 0.59, 5.3, 39], "600 K": [0.051, 0.51, 4.8, 38], "900 K": [0.056, 0.46, 4.5, 37]}, "conductivity_over_relaxation_time_by_axis_1e18_per_ohm_m_s": {"a": {"300 K": [0.07, 0.68, 5.9, 41], "600 K": [0.057, 0.56, 5.3, 40], "900 K": [0.066, 0.5, 4.8, 38]}, "b": {"300 K": [0.093, 0.92, 8.7, 68], "600 K": [0.085, 0.84, 8.2, 67], "900 K": [0.086, 0.79, 7.7, 64]}, "c": {"300 K": [0.018, 0.18, 1.3, 7.3], "600 K": [0.013, 0.12, 1.1, 7.6], "900 K": [0.016, 0.1, 0.94, 7.8]}}, "undoped_seebeck_coefficient_microvolt_per_K": {"600 K": -152, "900 K": -104}, "undoped_seebeck_coefficient_with_scattering_by_density_of_states_microvolt_per_K": {"600 K": -283, "900 K": -197}, "undoped_seebeck_coefficient_by_axis_microvolt_per_K": {"a": {"600 K": -437, "900 K": -318}, "b": {"600 K": 915, "900 K": 671}, "c": {"600 K": -632, "900 K": -480}}, "undoped_conductivity_over_relaxation_time_1e18_per_ohm_m_s": {"600 K": 0.00095, "900 K": 0.034}, "undoped_conductivity_over_relaxation_time_by_axis_1e18_per_ohm_m_s": {"a": {"600 K": 0.0016, "900 K": 0.057}, "b": {"600 K": 0.00068, "900 K": 0.025}, "c": {"600 K": 0.00055, "900 K": 0.02}}, "undoped_carriers_of_each_sign_per_cm3": {"600 K": 7700000000000000.0, "900 K": 3e+17}, "fermi_level_below_the_valence_band_top_eV": {"300 K": [-0.08, -0.01, 0.07, 0.32], "600 K": [-0.22, -0.1, 0.04, 0.32], "900 K": [-0.38, -0.2, -0.01, 0.31]}, "conductivity_mass_in_electron_masses": {"300 K": [0.47, 0.48, 0.53, 0.73], "600 K": [0.55, 0.55, 0.58, 0.74], "900 K": [0.61, 0.61, 0.63, 0.77]}, "seebeck_mass_in_electron_masses": {"300 K": [0.89, 0.91, 1.0, 0.88], "600 K": [1.0, 1.0, 1.0, 0.89], "900 K": [1.0, 1.0, 1.0, 0.87]}, "highest_power_factor_over_relaxation_time_1e10_W_per_m_K2_s": {"300 K": 8.3, "600 K": 21, "900 K": 32}, "doping_at_that_power_factor_per_cm3": {"300 K": 1e+20, "600 K": 2e+20, "900 K": 3e+20}, "seebeck_coefficient_at_that_power_factor_microvolt_per_K": {"300 K": 121, "600 K": 150, "900 K": 160}, "gap_of_these_bands_eV": 0.93}, "ground_state": {"method": "r²SCAN", "program": "dft", "energy_above_hull_meV_per_atom": 98, "magnetic_order": "none"}, "notes_on_the_results": {"notes": ["The undoped crystal's own electrons and holes change the coefficient by 10 μV/K or more up to 10¹⁸ per cm³ at 900 K, and the second set's often at heavier doping and lower temperature too. Those values hang on the gap, and on giving electrons and holes the same relaxation time. r²SCAN usually makes a gap too narrow. HSE06 gives these bands a gap of 1.28 eV.", "The bands have a gap of 0.93 eV, against a gap of 0.93 eV without spin–orbit coupling.", "Within 0.3 eV of their top, the valence bands have maxima at a point near k = (0, 0, 0.44) (2 valleys). Here k is in the reciprocal axes of the conventional cell. Valleys with a barrier of under 15 meV between them count as one.", "The undoped values hang on the gap, and the coefficient above all on the assumption that electrons and holes have the same relaxation time. At 600 K they hold only for a perfect crystal, since a real one's defects can outnumber so few carriers. At 300 K the gap is too wide for the sums to give them.", "The remaining notes are on the crystal's structure and ground state.", "Another structure of this formula, one from OQMD in space group C2/c, lies 15 meV per atom below the crystal.", "At its size, the gap in r²SCAN is typically 20 to 40% too narrow, by our tests, and can be under half the real one."]}, "run_times": {"this_property": ["r²SCAN+SOC single point with band energies, 4 runs (12 atoms, 75 k-points): from 14 s (bands at 4 k-points) to 87 s (bands at 183 k-points) on 16 vCPUs (Intel Xeon), summing to 2.8 min.", "BoltzTraP2, band interpolation and Boltzmann transport (12 atoms, 5 bands, 292 irreducible k-points): 8 s on 4 vCPUs (AMD EPYC).", "BoltzTraP2, band interpolation and search for valleys (12 atoms, 5 bands, 292 irreducible k-points): 6 s on 4 vCPUs (AMD EPYC).", "Together these used 46 vCPU-minutes."]}}